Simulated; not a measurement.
{"formula": "LaPtSb", "space_group": "P6_3mc", "property": "optical response and colour of a metal", "method": {"name": "r²SCAN+rVV10", "program": "dft", "known_error": "In our tests on 21 metals, its reflectance near 633 nm missed the measured one by 4 percentage points in the median, but by 19 to 28 in copper, TiN and AuAl₂, and in an earlier test by 38 in VN."}, "notes": ["The spectrum is that of independent particles, without local fields or spin–orbit coupling. The free electrons' damping isn't calculated, but taken as 0.1 eV. The transitions between bands are smeared by 0.1 eV, and their lifetimes, which would smooth peaks and dips, are left out.", "A reflectance is a flat surface's at normal incidence, and the colour is that of its mirror reflection in daylight. They and ε are means over polarisations. The film is free-standing and has that mean ε, and the sunlight is AM1.5G. The sphere is far smaller than the wavelength, and a value for a range is a mean over photon energy. The dip is the lowest clear local minimum from 390 to 750 nm, and its place is only rough.", "r²SCAN+rVV10 misplaces the f levels of La, so the transitions from or to them are unreliable.", "The lowest plasmon is taken as the first energy at which ε₁ rises through zero with an ε₂ under 2, or under 5 if that zero is sharp. The strongest peak of energy loss can lie far higher. Over 8 eV ε₁ often grazes zero, so the plasmon can be many eV wide, and another zero could have counted. Its energy hasn't been tested against measurement."], "structure": {"cell": {"a": 4.566, "c": 8.343}, "sites": [["La", "2a", 0, 0, 0], ["Pt", "2b", "1/3", "2/3", 0.2237], ["Sb", "2b", "1/3", "2/3", 0.7582]], "relaxed_in": "r²SCAN+rVV10", "starting_structure": "a calculated one from the Alexandria database"}, "values": {"unscreened_plasma_energy_of_free_electrons_eV": 1.77, "least_unscreened_plasma_energy_over_polarisations_eV": 1.12, "polarisation_of_plasmon_and_onset": "across c", "lowest_plasmon_eV": 12.88, "interband_onset_eV": null, "reflectance_percent": {"450 nm": 42, "550 nm": 43, "633 nm": 50, "650 nm": 50}, "permittivity_at_633_nm": {"ε1": 4.6, "ε2": 18}, "dip_in_reflectance": {"wavelength_nm": 490, "reflectance_percent": 38}, "interband_ε2": {"0.5 eV": 13, "0.75 eV": 6.0, "1 eV": 4.8, "1.25 eV": 36, "1.5 eV": 30, "2 eV": 17, "3 eV": 13, "5 eV": 8.0}, "colour_CIELAB": {"L*": 72, "a*": 6, "b*": 4, "C*": 7}, "sunlight_absorbed_by_an_opaque_piece_percent": 52, "daylight_through_a_10_nm_film_percent": 32, "width_of_hyperbolic_range_eV": 0.0, "absorption_of_a_small_sphere_in_water_um2_per_um3": {"400 to 700 nm": 14, "700 to 1350 nm": 3.4}, "mean_interband_ε2_from_800_to_2500_nm": 17}, "ground_state": {"method": "r²SCAN+rVV10", "program": "dft", "energy_above_hull_meV_per_atom": 0, "magnetic_order": "none"}, "notes_on_the_results": {"notes": ["The free electrons' plasma energy is 1.77 eV (2.0 across c and 1.1 along c). The plasmon is given for light polarised across c, where the crystal conducts best. That polarisation's ε₁ first rises through zero at 0.30 eV, but with an ε₂ of 31 that is too damped to count as a plasmon. The lowest zero that is sharp, or has little loss, is the plasmon at 12.88 eV.", "Up to 8 eV, the mean ε₂ of the transitions between bands has local peaks of 47 at 1.4 eV and 9.3 at 5.2 eV. For light polarised across c, the ε₂ of the transitions between bands is already over 1 at 0.3 eV, the lowest energy that is looked at, so no onset is given. A clear window, in which it stays under 1 just above the plasmon, is looked for only where the plasmon lies under 5 eV.", "At 633 nm, by axis, ε is 8.2 + 20i across c and −2.6 + 13i along c. Depending on the polarisation, it reflects 49% across c and 51% along c, a contrast of 2 points.", "Between 0.5 and 5 eV, a small sphere of it in water absorbs with its most prominent peak at 4.60 eV, where its cross-section for each volume is 56 μm² per μm³ and ε is −0.12 + 5.7i. The sphere's plasmon needs ε₁ near −3.5 and a small ε₂.", "From 5.36 eV to 7.14 eV, ε₁ is negative for one polarisation and positive for another, and that is the widest of several such stretches. But to count as hyperbolic it has to be larger in size than ε₂ in both, and no such range is 0.05 eV wide. Within that stretch it comes nearest at 6.20 eV, where ε is −1.6 + 8.2i across c and 1.9 + 7.9i along c."]}, "run_times": {"this_property": ["r²SCAN+rVV10 single point with independent-particle optics (6 atoms, 600 k-points, 122 bands, k·p interpolation between the k-points): 1.7 min on 4 vCPUs (AMD EPYC)."]}}